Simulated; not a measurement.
{"formula": "Pb9O4Br10", "space_group": "P4/n", "property": "electric field gradients and quadrupole couplings", "method": {"name": "r²SCAN+rVV10", "program": "dft", "known_error": "In our tests on 74 crystals, 83 quadrupole couplings of various elements lay typically 10% from the measured ones, and within 25% four times in five, though small ones can be far off."}, "notes": ["The gradients are for atoms at rest. Vzz is the tensor's principal value of largest size. A coupling is the size of eQVzz/h, for the isotope's tabulated quadrupole moment Q (Stone, IAEA, INDC(NDS)-0833, 2021). A site's number counts its element's sites in the structure's order.", "Spin–orbit coupling is left out, which can move the gradients at and beside Pb. In our tests it moved some heavy elements' by next to nothing, and Bi's in Bi₂Se₃ by over half.", "We haven't compared a gradient at Pb1, Pb2 and Pb3 with measurement, so the known error doesn't cover it.", "The remaining notes are on the crystal's structure and ground state.", "The gap in r²SCAN+rVV10 is typically 20 to 30% too narrow, by our tests.", "With spin–orbit coupling a gap in r²SCAN+rVV10 is usually too narrow, so it needn't be nearer the real one than the gap without."], "caution": "Some of these results are doubtful; see the notes after them.", "structure": {"origin_choice": 2, "cell": {"a": 12.263, "c": 8.308}, "sites": [["Pb", "2c", 0.25, 0.25, 0.2173], ["Pb", "8g", 0.0081, 0.6778, 0.1881], ["Pb", "8g", 0.1093, 0.6977, 0.6462], ["O", "8g", 0.1403, 0.7063, 0.3739], ["Br", "2a", 0.25, 0.75, 0], ["Br", "2c", 0.25, 0.25, 0.8821], ["Br", "8g", 0.0421, 0.1228, 0.1253], ["Br", "8g", 0.0657, 0.1283, 0.5806]], "relaxed_in": "r²SCAN+rVV10", "starting_structure": "a calculated one from the Materials Project"}, "values": {"sites": {"Pb1": {"Vzz_1e21_V_per_m2": -23.2, "asymmetry": 0.0}, "Pb2": {"Vzz_1e21_V_per_m2": -35.3, "asymmetry": 0.39}, "Pb3": {"Vzz_1e21_V_per_m2": -40.9, "asymmetry": 0.26}, "O": {"Vzz_1e21_V_per_m2": 1.3, "asymmetry": 0.38, "isotope": "17O", "quadrupole_coupling_size_MHz": 0.804, "highest_NQR_line_MHz": 0.235}, "Br1": {"Vzz_1e21_V_per_m2": -1.07, "asymmetry": 0.0, "Vzz_axis": "along c", "isotope": "79Br", "quadrupole_coupling_size_MHz": 7.95, "highest_NQR_line_MHz": 3.98}, "Br2": {"Vzz_1e21_V_per_m2": 16.3, "asymmetry": 0.0, "Vzz_axis": "along c (towards a neighbouring Pb)", "isotope": "79Br", "quadrupole_coupling_size_MHz": 121, "highest_NQR_line_MHz": 60.7}, "Br3": {"Vzz_1e21_V_per_m2": 15.8, "asymmetry": 0.16, "Vzz_axis": "towards a neighbouring Pb", "isotope": "79Br", "quadrupole_coupling_size_MHz": 118, "highest_NQR_line_MHz": 59.4}, "Br4": {"Vzz_1e21_V_per_m2": 13.3, "asymmetry": 0.99, "isotope": "79Br", "quadrupole_coupling_size_MHz": 99.1, "highest_NQR_line_MHz": 57.1}}}, "ground_state": {"method": "r²SCAN+rVV10", "program": "dft", "energy_above_hull_meV_per_atom": 0, "magnetic_order": "none"}, "notes_on_the_results": {"notes": ["By Löwdin's projections, Br2's p orbital along the axis of Vzz holds 1.67 electrons, and the two across it 1.84 each on average; Br3's p orbital along the axis of Vzz holds 1.70 electrons, and the two across it 1.87 each on average; Br4's p orbital along the axis of Vzz holds 1.71 electrons, and the two across it 1.85 each on average. These counts move charge from anions to cations, so they compare only between sites with like neighbours, and to about 0.03 electron. In our tests an imbalance of under 0.2 electron followed the gradient poorly.", "Where the asymmetry is near 1, Vzz's sign and axis say little.", "The remaining notes are on the crystal's structure and ground state.", "The ground state's band edges weren't searched for again with spin–orbit coupling, so its gap with that may be too wide."]}, "run_times": {"this_property": ["r²SCAN+rVV10 single point with electric field gradients (46 atoms, 45 k-points): 26 s on 16 vCPUs (AMD EPYC).", "r²SCAN+rVV10 single point (46 atoms, 45 k-points): 47 s on 16 vCPUs (AMD EPYC).", "Together these used 19 vCPU-minutes."]}}